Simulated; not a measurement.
{"formula": "YPdBi", "space_group": "F-43m", "property": "quasiparticle band gap", "method": {"name": "G₀W₀ from HSE06 with the DFT code's correction for the incomplete basis, without phonons or spin–orbit coupling, but for the values that name the coupling", "program": "The DFT code, with the basis correction from", "known_error": "In our tests on 16 compounds of Ru, Pd, Os or Pt, G₀W₀ from HSE06 with the basis correction and the self-energy's diagonal alone missed 11 measured band gaps by 0.3 eV on average (by 53% in the median) and by 0.7 at worst, and was too wide in 10 and too narrow in 1. It lay from 0.14 eV above to 1.04 eV above the 5 measured optical gaps, which excitons can lower, and differed from them by 27% in the median. Spin–orbit coupling was included in 3 of those tests. In our tests on nine simple compounds of Tl, Pb or Bi, with an extrapolated basis, G₀W₀ from r²SCAN was 0.3 eV too wide on average with spin–orbit coupling, and a start from HSE06 adds about 0.25 eV."}, "notes": ["For the gap with spin–orbit coupling, each band edge is moved as the coupling moves it in r²SCAN.", "The remaining notes are on the crystal's structure and ground state.", "The ground state's two gaps alone don't show whether spin–orbit coupling has inverted the bands."], "structure": {"cell": {"a": 6.686}, "sites": [["Y", "4a", 0, 0, 0], ["Pd", "4c", 0.25, 0.25, 0.25], ["Bi", "4b", 0.5, 0.5, 0.5]], "relaxed_in": "r²SCAN", "starting_structure": "a calculated one from the Materials Project"}, "values": {"band_gap_eV": 0.19, "gap_type": "direct", "valence_top_at": "Γ", "conduction_bottom_at": "Γ", "least_direct_gap_eV": 0.19, "numerical_error_eV": 0.25, "quasiparticle_weight_at_valence_top": 0.75, "quasiparticle_weight_at_conduction_bottom": 0.76, "gap_between_the_same_states_in_HSE06_eV": 0.32, "gap_between_the_same_states_with_bare_exchange_eV": 3.7, "band_gap_with_spin_orbit_eV": 0.1, "least_direct_gap_with_spin_orbit_eV": 0.1}, "measured": ["Measured: band gap 0.1 eV (4.6 K, scanning tunnelling spectroscopy)."], "ground_state": {"method": "r²SCAN", "program": "dft", "energy_above_hull_meV_per_atom": 0, "band_gap_eV": 0.18, "band_gap_with_spin_orbit_eV": 0.06, "magnetic_order": "none"}, "notes_on_the_results": {"notes": ["On 128 k-points, with the screening and the empty bands cut off at 100 eV, G₀W₀'s gap is an unconverged 0.28 eV between the final edge states. Extrapolating the mesh, from 64 and 128 points, changes that by −0.01 eV. The DFT code's own correction for the incomplete basis, taken from two further runs on that finer mesh, one without it and one with it and with the program's own choice of bands and screening cutoff, changes it by −0.08 eV. The numerical error is about ±0.25 eV, mostly from the basis. The basis's share of that error isn't measured for this crystal, but is taken as 40% of the correction, and at least 0.25 eV.", "The compact d levels of Pd converge very slowly with the basis in GW, so where they form a band edge, the gap rests on the DFT code's correction for that basis, and may be off by a few tenths of an eV. Its accuracy isn't established for Pd, where the error may be larger.", "With the coupling, r²SCAN's least direct gap is 0.09 eV. Its bands are taken not to be inverted, since the states on the gap's two sides don't exchange their weights on the elements.", "The numerical error is as large as the gap or larger, so whether this method leaves a gap is unsure.", "As is usual, this G₀W₀ takes only the self-energy's diagonal, and linearises the quasiparticle equation. The weights Z are from the runs without the basis correction.", "The DFT code gives the quasiparticle levels and their correction for the basis, and our own scripts extrapolate them in k-points and interpolate them onto a denser mesh of k-points."]}, "run_times": {"this_property": ["G₀W₀@HSE06 quasiparticle energies with their ground state, 2 runs (3 atoms, 192 bands, 100 eV screening cutoff): 23 s (4×4×4 k-mesh) and 34 s (128 k-points) on 4 vCPUs (AMD EPYC).", "r²SCAN single point with band energies, 3 runs (3 atoms): from 5 s (7×7×7 k-mesh, bands at 9 k-points) to 6 s (7×7×7 k-mesh, bands at 1 k-point) on 4 vCPUs (AMD EPYC), summing to 16 s.", "G₀W₀@HSE06 quasiparticle energies without the basis correction, with their ground state (3 atoms, 128 k-points, 192 bands, 100 eV screening cutoff): 83 s on 4 vCPUs (Intel Xeon).", "G₀W₀@HSE06 quasiparticle energies with the basis correction, with their ground state (3 atoms, 128 k-points, 131 bands, 100 eV screening cutoff): 71 s on 4 vCPUs (Intel Xeon).", "r²SCAN+SOC single point with band energies, 2 runs (3 atoms, 6×6×6 k-mesh): 8 s (bands at 7 k-points) and 9 s (with a search for the band edges over many further k-points) on 4 vCPUs (AMD EPYC).", "Together these used 16 vCPU-minutes."]}}